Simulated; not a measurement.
{"formula": "La2RhIr3Sn4", "space_group": "P-4m2", "property": "Mössbauer parameters", "of": {"nucleus": "193Ir"}, "method": {"name": "r²SCAN", "program": "dft", "known_error": "These runs use's own PAW data, which differ from the ground state's."}, "notes": ["Spin–orbit coupling is left out, which can move the gradients at and beside Ir and Sn. In our tests it moved some heavy elements' by next to nothing, and Bi's in Bi₂Se₃ by over half.", "The line was fitted to shifts from −2.26 to +0.26 mm/s, so one outside that range may be further off."], "caution": "Some of these results are doubtful; see the notes after them.", "structure": {"cell": {"a": 4.497, "c": 10.844}, "sites": [["La", "2g", 0, 0.5, 0.2507], ["Rh", "1a", 0, 0, 0], ["Ir", "1b", 0.5, 0.5, 0], ["Ir", "2g", 0, 0.5, 0.6328], ["Sn", "1c", 0.5, 0.5, 0.5], ["Sn", "1d", 0, 0, 0.5], ["Sn", "2g", 0, 0.5, 0.8723]], "relaxed_in": "r²SCAN", "starting_structure": "a calculated one from the Alexandria database"}, "values": {"sites": {"Ir1": {"isomer_shift_mm_per_s": -0.6, "quadrupole_splitting_mm_per_s": 0.38, "Vzz_1e21_V_per_m2": 2.45, "asymmetry": 0, "Vzz_axis": "along c"}, "Ir2": {"isomer_shift_mm_per_s": 0.32, "quadrupole_splitting_mm_per_s": -0.55, "Vzz_1e21_V_per_m2": -3.56, "asymmetry": 0.22, "Vzz_axis": "along c (towards a neighbouring Sn)"}}, "mean_isomer_shift_mm_per_s": 0.01}, "ground_state": {"method": "r²SCAN", "program": "dft", "energy_above_hull_meV_per_atom": 0, "magnetic_order": "none"}, "notes_on_the_results": {"notes": ["The parameters are for atoms at rest. Velocities are for the γ ray of 73 keV. The splitting has the sign of eQVzz, for the ground level's tabulated quadrupole moment Q of +751 mb (Stone, IAEA, INDC(NDS)-0833, 2021). A site's number counts its element's sites in the structure's order.", "At Ir1, a coarser mesh of k-points changes the quadrupole splitting by 0.03 mm/s.", "By Löwdin's projections in the DFT code, Ir1's d orbitals hold 8.18 electrons, and dxy + dx²−y² − (dxz + dyz)/2 − dz² is −0.14, with z along the axis of Vzz; Ir2's d orbitals hold 8.24 electrons, and dxy + dx²−y² − (dxz + dyz)/2 − dz² is −0.04, with z along the axis of Vzz. These counts move charge from anions to cations, so they compare only between sites with like neighbours, and to about 0.03 electron. A positive imbalance makes Vzz more positive, but uneven p orbitals, which aren't counted, often outweigh it.", "The isomer shift is against Ir metal, from the density at the nucleus by a straight line that is fitted to the measured shifts of 7 sites. So few sites make the known error itself unsure, and five of them are complex ions, which we calculated in salts of our own choice."]}, "run_times": {"this_property": ["r²SCAN single point with electric field gradients (10 atoms, 1,800 k-points): 4.2 min on 4 vCPUs (Intel Xeon).", "r²SCAN single point with electric field gradients on a coarser k-mesh as a check (10 atoms, 784 k-points): 2.0 min on 4 vCPUs (Intel Xeon).", "r²SCAN single point (10 atoms, 384 k-points): 40 s on 4 vCPUs (AMD EPYC).", "Together these used 28 vCPU-minutes."]}}